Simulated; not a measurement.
{"formula": "CeBiNSe2", "space_group": "P4/nmm", "property": "refractive index and optical absorption", "method": {"name": "r²SCAN+rVV10 by independent particles, moved to HSE06's gap, without excitons, local fields, phonons or spin–orbit coupling", "program": "dft", "known_error": "In our test on PbTe, whose gap spin–orbit coupling nearly closes, this method falsely made it a solar cell of 28% efficiency."}, "notes": ["The onsets share the error of HSE06's gap. In our three tests on gaps that end in an empty f level, HSE06 without spin–orbit coupling lay 0 to 1.1 eV above the measured optical gap.", "Coordinates of k are in the reciprocal axes of the conventional cell.", "The remaining notes are on the crystal's structure and ground state.", "The ground state's two gaps alone don't show whether spin–orbit coupling has inverted the bands.", "Without spin–orbit coupling, the gap in r²SCAN+rVV10 of a compound of Pb, Bi or Po can be far wider than the real one, as it is in PbTe and Bi₂Te₃.", "With spin–orbit coupling a gap in r²SCAN+rVV10 is usually too narrow, unless the bands are inverted, so it needn't be nearer the real one than the gap without."], "caution": "Some of these results are doubtful; see the notes after them.", "structure": {"origin_choice": 2, "cell": {"a": 4.035, "c": 14.668}, "sites": [["Ce", "2c", 0.25, 0.25, 0.0755], ["Bi", "2c", 0.25, 0.25, 0.6372], ["N", "2a", 0.75, 0.25, 0], ["Se", "2c", 0.25, 0.25, 0.4002], ["Se", "2c", 0.25, 0.25, 0.8176]], "relaxed_in": "r²SCAN+rVV10", "starting_structure": "a calculated one, made by putting other elements into a structure from the Materials Project or the Crystallography Open Database and relaxing it with the learned potential PET-OMat"}, "values": {"refractive_index_at_long_wavelengths": 4.22, "electronic_permittivity": 17.8, "refractive_index_at_589_nm": 3.73, "refractive_index_at_589_nm_by_polarisation": {"across c": 3.71, "along c": 4.05}, "birefringence_at_long_wavelengths": 1.086, "birefringence_at_589_nm": 0.341, "abbe_number": null, "onset_of_direct_absorption_at_1_per_μm_eV": 1.02, "onset_above_band_gap_eV": 0.03, "onset_of_direct_absorption_at_10_per_μm_eV": 1.31, "direct_absorption_at_589_nm_per_μm": 58, "efficiency_of_an_ideal_solar_cell_0.5_μm_thick_by_direct_absorption_percent": 30.3}, "ground_state": {"method": "r²SCAN+rVV10", "program": "dft", "energy_above_hull_meV_per_atom": 30, "magnetic_order": "none"}, "notes_on_the_results": {"notes": ["Spin–orbit coupling takes much of HSE06's gap, so this spectrum, which lacks it, may be far from the real one.", "Every transition is moved up by 0.16 eV, which makes the least direct gap 1.01 eV, as in HSE06. That is also its band gap, to within 0.02 eV.", "The transition across r²SCAN+rVV10's least direct gap, at a point near k = (0.46, 0, 0), is allowed: its Kane energy 2|p|²/m is 1.69 eV, as a mean over polarisations (2.5 across c and 0.00 along c).", "Some polarisation reaches 1 per μm at 1.01 eV, and at 1.40 eV all of them do, a spread of 0.39 eV. By axis, it is first reached at 1.01 eV across c and 1.40 eV along c.", "Up to 8 eV, the mean ε₂, smoothed by 0.1 eV, has a peak of 24 at 2.0 eV.", "Light of 589 nm lies above the direct gap, so the index there is the real part of a complex one, which we haven't tested and which can change fast with the wavelength. The mean index doesn't rise from 656 nm to 486, where it is 4.83 and 3.41, so it has no Abbe number.", "Sunlight (AM1.5G) offers 48.7 mA/cm² above the band gap of 0.99 eV, of which a film 500 nm thick on a mirror, with no reflection at its front, absorbs 46.9. With only the radiative loss of a perfect absorber with that gap, a film's efficiency would be 30.3%.", "Local fields would lower the index and the absorption most for light polarised perpendicular to its layers. In our tests on four layered semiconductors, that index less the one within the layers was 0.2 to 0.6 too high, so a large birefringence may be half the real one, and a small one many times too small or of the wrong sign. If p, d or f levels of Bi form a band edge, spin–orbit coupling mixes them, which can shrink the spread between polarisations. r²SCAN+rVV10 misplaces the f levels of Ce, so the transitions from or to them are unreliable.", "Spin–orbit coupling, which is left out, narrows the least direct gap by 0.65 eV, and may move the onsets by as much. A solar cell's efficiency could be far from this one.", "Spin–orbit coupling may invert these bands, which would make this spectrum's edge false."]}, "run_times": {"this_property": ["HSE06 single point with band energies (10 atoms, 98 k-points, bands at 5 k-points): 2.9 min on 16 vCPUs (Intel Xeon).", "HSE06 single point (10 atoms, 98 k-points): 76 s on 16 vCPUs (Intel Xeon).", "r²SCAN+rVV10 single point with independent-particle optics (10 atoms, 144 k-points, 133 bands, k·p interpolation between the k-points): 1.9 min on 4 vCPUs (Intel Xeon).", "r²SCAN+rVV10 single point with independent-particle optics (10 atoms, 144 k-points, 1 k-point for the optics, 40 empty bands): 67 s on 4 vCPUs (Intel Xeon).", "Together these used 79 vCPU-minutes."]}}